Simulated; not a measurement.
{"material": "amorphous In₀.₇Ti₀.₃O₁.₆₅ on 4H-SiC", "family": "amorphous insulators on GaN and silicon carbide", "design": {"channel": "4H-SiC", "host": "In", "guest": "Ti", "share": 0.3, "nitrogen": 0}, "what": "one periodic stack of amorphous In₀.₇Ti₀.₃O₁.₆₅ and 4H-SiC(0001), with two interfaces", "formula": "In28Ti12C120H24O78Si120", "method": "Quenched from the melt with the learned potential PET-MAD, and partly relaxed in r²SCAN with the channel's inner planes held. The barriers use this stack's line-up, HSE06 edges for the channel, and dielectric-dependent PBE0 edges for the vibrating glass. The channel is two mirrored halves, whose backs are capped with hydrogen and face each other across a gap.", "check_against_measurements": {"summary": "Barriers for holes were compared with 18 photoemission values from three groups, mostly of simple oxides on GaN. A change of insulator within one group's values was 0.63 eV off, against 1.03 eV for predicting no change, but among the metal oxides alone it was hardly better than predicting no change. Barriers for electrons failed the same check (1.6 eV off, no better than no change), and oxynitrides, the interface's own dipole and the other properties are unchecked.", "properties": {"barrier for holes": {"bar": "missed, with an error in a change of 0.63 eV, where 0.5 was allowed and predicting no change gives 1.03", "least_change_taken_as_resolved": "0.65 eV"}}, "failed": {"barrier for electrons": "an error in a change of 1.63 eV, against a bar of 0.50 and 1.60 for predicting no change"}}, "known_limit": "Against 12 measured cases on GaN and SiC, ten of this method's conduction edges were within about 0.8 eV, as often high as low. MgO's was about 3 eV too low, and that of an oxide of Al and Ti 1.5 eV too high. So a change in the barrier for electrons between insulators was no better than predicting none.", "caveats": ["By our own rule, a cell is partly crystallised if its cations' strongest Bragg peak is over half a perfect crystal's. Glassy ones have 0.15 to 0.4 of it, and some lie between.", "The hybrid's gaps of these glasses can miss those of real films by about 2 eV either way. Silica's is 9.9 eV against a measured 8.9 (Afanas'ev and Stesmans, 2000), and MgO's barriers on GaN are 2.3 eV for holes and 0.1 for electrons, against a measured 1.2 and 2.8 (Supardan and colleagues, 2019)."], "quench_ps": 13.8, "partly_crystallised": false, "strongest_bragg_peak_of_the_cations": 0.244, "barriers_ev": {"electrons": -2.251, "holes": 2.746}, "r2scan_gap_at_one_k_point_ev": 0.591, "largest_force_left_ev_angstrom": 0.107, "structure_from_learned_potential": {"lattice_angstrom": [[9.228, 5.328, 0.0], [-9.228, 5.328, 0.0], [0.0, 0.0, 45.875]], "sites_fractional": [["Si", 0.9988, 0.4986, 0.5982], ["Si", 0.1679, 0.8303, 0.5983], ["Si", 0.0009, 0.0043, 0.5979], ["Si", 0.1708, 0.3375, 0.5997], ["Si", 0.338, 0.6674, 0.5985], ["Si", 0.3328, 0.1684, 0.5984], ["Si", 0.503, 0.5018, 0.5973], ["Si", 0.6696, 0.8394, 0.5985], ["Si", 0.5, 0.0059, 0.6009], ["Si", 0.6698, 0.3365, 0.5953], ["Si", 0.8348, 0.6694, 0.596], ["Si", 0.836, 0.1673, 0.596], ["C", 0.1682, 0.6648, 0.5845], ["C", 0.3327, 0.0, 0.5849], ["C", 0.1673, 0.1699, 0.5843], ["C", 0.3368, 0.5015, 0.584], ["C", 0.5017, 0.8382, 0.5853], ["C", 0.5011, 0.3346, 0.5834], ["C", 0.6677, 0.6704, 0.5839], ["C", 0.8351, 0.0014, 0.5829], ["C", 0.6676, 0.1673, 0.5838], ["C", 0.8367, 0.5035, 0.5827], ["C", 0.0034, 0.8366, 0.5842], ["C", 0.0029, 0.3352, 0.5841], ["Si", 0.1669, 0.6662, 0.5431], ["Si", 0.3333, 0.9998, 0.5434], ["Si", 0.1666, 0.1674, 0.5432], ["Si", 0.3337, 0.5, 0.543], ["Si", 0.5002, 0.8346, 0.5436], ["Si", 0.4996, 0.3334, 0.5426], ["Si", 0.6664, 0.6674, 0.5427], ["Si", 0.8336, 0.0, 0.5424], ["Si", 0.6661, 0.1659, 0.5427], ["Si", 0.8343, 0.5007, 0.5422], ["Si", 0.0011, 0.8344, 0.5429], ["Si", 0.001, 0.3339, 0.543], ["C", 0.1667, 0.5, 0.5289], ["C", 0.3333, 0.8333, 0.5289], ["C", 0.1667, 1.0, 0.5289], ["C", 0.3333, 0.3333, 0.5289], ["C", 0.5, 0.6667, 0.5289], ["C", 0.5, 0.1667, 0.5289], ["C", 0.6667, 0.5, 0.5289], ["C", 0.8333, 0.8333, 0.5289], ["C", 0.6667, 1.0, 0.5289], ["C", 0.8333, 0.3333, 0.5289], ["C", 0.0, 0.6667, 0.5289], ["C", 0.0, 0.1667, 0.5289], ["Si", 0.1667, 0.5, 0.4876], ["Si", 0.3333, 0.8333, 0.4876], ["Si", 0.1667, 1.0, 0.4876], ["Si", 0.3333, 0.3333, 0.4876], ["Si", 0.5, 0.6667, 0.4876], ["Si", 0.5, 0.1667, 0.4876], ["Si", 0.6667, 0.5, 0.4876], ["Si", 0.8333, 0.8333, 0.4876], ["Si", 0.6667, 1.0, 0.4876], ["Si", 0.8333, 0.3333, 0.4876], ["Si", 0.0, 0.6667, 0.4876], ["Si", 0.0, 0.1667, 0.4876], ["C", 0.1667, 0.6667, 0.4738], ["C", 0.3333, 0.0, 0.4738], ["C", 0.1667, 0.1667, 0.4738], ["C", 0.3333, 0.5, 0.4738], ["C", 0.5, 0.8333, 0.4738], ["C", 0.5, 0.3333, 0.4738], ["C", 0.6667, 0.6667, 0.4738], ["C", 0.8333, 0.0, 0.4738], ["C", 0.6667, 0.1667, 0.4738], ["C", 0.8333, 0.5, 0.4738], ["C", 0.0, 0.8333, 0.4738], ["C", 0.0, 0.3333, 0.4738], ["Si", 0.1667, 0.6667, 0.4327], ["Si", 0.3333, 0.0, 0.4327], ["Si", 0.1667, 0.1667, 0.4327], ["Si", 0.3333, 0.5, 0.4327], ["Si", 0.5, 0.8333, 0.4327], ["Si", 0.5, 0.3333, 0.4327], ["Si", 0.6667, 0.6667, 0.4327], ["Si", 0.8333, 0.0, 0.4327], ["Si", 0.6667, 0.1667, 0.4327], ["Si", 0.8333, 0.5, 0.4327], ["Si", 0.0, 0.8333, 0.4327], ["Si", 0.0, 0.3333, 0.4327], ["C", 1.0, 0.5, 0.4191], ["C", 0.1667, 0.8333, 0.4191], ["C", 0.0, 0.0, 0.4191], ["C", 0.1667, 0.3333, 0.4191], ["C", 0.3333, 0.6667, 0.4191], ["C", 0.3333, 0.1667, 0.4191], ["C", 0.5, 0.5, 0.4191], ["C", 0.6667, 0.8333, 0.4191], ["C", 0.5, 1.0, 0.4191], ["C", 0.6667, 0.3333, 0.4191], ["C", 0.8333, 0.6667, 0.4191], ["C", 0.8333, 0.1667, 0.4191], ["Si", 1.0, 0.5, 0.3778], ["Si", 0.1667, 0.8333, 0.3778], ["Si", 0.0, 0.0, 0.3778], ["Si", 0.1667, 0.3333, 0.3778], ["Si", 0.3333, 0.6667, 0.3778], ["Si", 0.3333, 0.1667, 0.3778], ["Si", 0.5, 0.5, 0.3778], ["Si", 0.6667, 0.8333, 0.3778], ["Si", 0.5, 1.0, 0.3778], ["Si", 0.6667, 0.3333, 0.3778], ["Si", 0.8333, 0.6667, 0.3778], ["Si", 0.8333, 0.1667, 0.3778], ["C", 0.1667, 0.6667, 0.3641], ["C", 0.3333, 0.0, 0.3641], ["C", 0.1667, 0.1667, 0.3641], ["C", 0.3333, 0.5, 0.3641], ["C", 0.5, 0.8333, 0.3641], ["C", 0.5, 0.3333, 0.3641], ["C", 0.6667, 0.6667, 0.3641], ["C", 0.8333, 0.0, 0.3641], ["C", 0.6667, 0.1667, 0.3641], ["C", 0.8333, 0.5, 0.3641], ["C", 0.0, 0.8333, 0.3641], ["C", 0.0, 0.3333, 0.3641], ["H", 0.1667, 0.6667, 0.3408], ["H", 0.3333, 0.0, 0.3408], ["H", 0.1667, 0.1667, 0.3408], ["H", 0.3333, 0.5, 0.3408], ["H", 0.5, 0.8333, 0.3408], ["H", 0.5, 0.3333, 0.3408], ["H", 0.6667, 0.6667, 0.3408], ["H", 0.8333, 0.0, 0.3408], ["H", 0.6667, 0.1667, 0.3408], ["H", 0.8333, 0.5, 0.3408], ["H", 0.0, 0.8333, 0.3408], ["H", 0.0, 0.3333, 0.3408], ["Si", 0.9972, 0.5029, 0.9995], ["Si", 0.1657, 0.8372, 0.9991], ["Si", 0.9994, 0.0034, 0.9997], ["Si", 0.1643, 0.3379, 0.0001], ["Si", 0.3321, 0.6696, 0.0022], ["Si", 0.3305, 0.167, 0.9995], ["Si", 0.4943, 0.5002, 0.9997], ["Si", 0.6628, 0.8342, 0.9998], ["Si", 0.4959, 0.9991, 0.0012], ["Si", 0.6621, 0.3331, 0.9993], ["Si", 0.8281, 0.6667, 0.9994], ["Si", 0.8326, 0.1693, 0.9986], ["C", 0.1643, 0.6703, 0.0138], ["C", 0.3304, 0.0014, 0.0142], ["C", 0.1651, 0.1692, 0.0132], ["C", 0.3307, 0.5014, 0.0145], ["C", 0.4998, 0.8352, 0.0147], ["C", 0.4967, 0.3335, 0.0134], ["C", 0.6634, 0.6678, 0.0136], ["C", 0.8316, 0.0007, 0.013], ["C", 0.6648, 0.1679, 0.013], ["C", 0.8288, 0.5005, 0.013], ["C", 0.9969, 0.8341, 0.0127], ["C", 0.9972, 0.3355, 0.0139], ["Si", 0.166, 0.6674, 0.0547], ["Si", 0.3326, 0.0002, 0.0549], ["Si", 0.1664, 0.1671, 0.0545], ["Si", 0.3328, 0.4998, 0.055], ["Si", 0.5004, 0.8337, 0.0553], ["Si", 0.4994, 0.3332, 0.0545], ["Si", 0.6662, 0.6669, 0.0546], ["Si", 0.8332, 0.0002, 0.0544], ["Si", 0.6668, 0.1674, 0.0544], ["Si", 0.8323, 0.4999, 0.0544], ["Si", 0.9994, 0.8333, 0.0543], ["Si", 0.9994, 0.3336, 0.0545], ["C", 0.1667, 0.5, 0.0685], ["C", 0.3333, 0.8333, 0.0685], ["C", 0.1667, 1.0, 0.0685], ["C", 0.3333, 0.3333, 0.0685], ["C", 0.5, 0.6667, 0.0685], ["C", 0.5, 0.1667, 0.0685], ["C", 0.6667, 0.5, 0.0685], ["C", 0.8333, 0.8333, 0.0685], ["C", 0.6667, 1.0, 0.0685], ["C", 0.8333, 0.3333, 0.0685], ["C", 0.0, 0.6667, 0.0685], ["C", 0.0, 0.1667, 0.0685], ["Si", 0.1667, 0.5, 0.1098], ["Si", 0.3333, 0.8333, 0.1098], ["Si", 0.1667, 1.0, 0.1098], ["Si", 0.3333, 0.3333, 0.1098], ["Si", 0.5, 0.6667, 0.1098], ["Si", 0.5, 0.1667, 0.1098], ["Si", 0.6667, 0.5, 0.1098], ["Si", 0.8333, 0.8333, 0.1098], ["Si", 0.6667, 1.0, 0.1098], ["Si", 0.8333, 0.3333, 0.1098], ["Si", 0.0, 0.6667, 0.1098], ["Si", 0.0, 0.1667, 0.1098], ["C", 0.1667, 0.6667, 0.1235], ["C", 0.3333, 0.0, 0.1235], ["C", 0.1667, 0.1667, 0.1235], ["C", 0.3333, 0.5, 0.1235], ["C", 0.5, 0.8333, 0.1235], ["C", 0.5, 0.3333, 0.1235], ["C", 0.6667, 0.6667, 0.1235], ["C", 0.8333, 0.0, 0.1235], ["C", 0.6667, 0.1667, 0.1235], ["C", 0.8333, 0.5, 0.1235], ["C", 0.0, 0.8333, 0.1235], ["C", 0.0, 0.3333, 0.1235], ["Si", 0.1667, 0.6667, 0.1647], ["Si", 0.3333, 0.0, 0.1647], ["Si", 0.1667, 0.1667, 0.1647], ["Si", 0.3333, 0.5, 0.1647], ["Si", 0.5, 0.8333, 0.1647], ["Si", 0.5, 0.3333, 0.1647], ["Si", 0.6667, 0.6667, 0.1647], ["Si", 0.8333, 0.0, 0.1647], ["Si", 0.6667, 0.1667, 0.1647], ["Si", 0.8333, 0.5, 0.1647], ["Si", 0.0, 0.8333, 0.1647], ["Si", 0.0, 0.3333, 0.1647], ["C", 1.0, 0.5, 0.1783], ["C", 0.1667, 0.8333, 0.1783], ["C", 0.0, 0.0, 0.1783], ["C", 0.1667, 0.3333, 0.1783], ["C", 0.3333, 0.6667, 0.1783], ["C", 0.3333, 0.1667, 0.1783], ["C", 0.5, 0.5, 0.1783], ["C", 0.6667, 0.8333, 0.1783], ["C", 0.5, 1.0, 0.1783], ["C", 0.6667, 0.3333, 0.1783], ["C", 0.8333, 0.6667, 0.1783], ["C", 0.8333, 0.1667, 0.1783], ["Si", 1.0, 0.5, 0.2195], ["Si", 0.1667, 0.8333, 0.2195], ["Si", 0.0, 0.0, 0.2195], ["Si", 0.1667, 0.3333, 0.2195], ["Si", 0.3333, 0.6667, 0.2195], ["Si", 0.3333, 0.1667, 0.2195], ["Si", 0.5, 0.5, 0.2195], ["Si", 0.6667, 0.8333, 0.2195], ["Si", 0.5, 1.0, 0.2195], ["Si", 0.6667, 0.3333, 0.2195], ["Si", 0.8333, 0.6667, 0.2195], ["Si", 0.8333, 0.1667, 0.2195], ["C", 0.1667, 0.6667, 0.2333], ["C", 0.3333, 0.0, 0.2333], ["C", 0.1667, 0.1667, 0.2333], ["C", 0.3333, 0.5, 0.2333], ["C", 0.5, 0.8333, 0.2333], ["C", 0.5, 0.3333, 0.2333], ["C", 0.6667, 0.6667, 0.2333], ["C", 0.8333, 0.0, 0.2333], ["C", 0.6667, 0.1667, 0.2333], ["C", 0.8333, 0.5, 0.2333], ["C", 0.0, 0.8333, 0.2333], ["C", 0.0, 0.3333, 0.2333], ["H", 0.1667, 0.6667, 0.2566], ["H", 0.3333, 0.0, 0.2566], ["H", 0.1667, 0.1667, 0.2566], ["H", 0.3333, 0.5, 0.2566], ["H", 0.5, 0.8333, 0.2566], ["H", 0.5, 0.3333, 0.2566], ["H", 0.6667, 0.6667, 0.2566], ["H", 0.8333, 0.0, 0.2566], ["H", 0.6667, 0.1667, 0.2566], ["H", 0.8333, 0.5, 0.2566], ["H", 0.0, 0.8333, 0.2566], ["H", 0.0, 0.3333, 0.2566], ["O", 0.8398, 0.161, 0.6319], ["Ti", 0.239, 0.2235, 0.7644], ["O", 0.1453, 0.2689, 0.7362], ["O", 0.9878, 0.4887, 0.6343], ["O", 0.6672, 0.6709, 0.9082], ["O", 0.0069, 0.7458, 0.7452], ["O", 0.983, 0.17, 0.6837], ["In", 0.48, 0.8209, 0.9358], ["O", 0.8489, 0.8748, 0.681], ["In", 0.9995, 0.8339, 0.6576], ["O", 0.1505, 0.0342, 0.7436], ["O", 0.8158, 0.6661, 0.9632], ["In", 0.5205, 0.1476, 0.9359], ["O", 0.6359, 0.6774, 0.8212], ["O", 0.336, 0.6769, 0.9669], ["O", 0.9903, 0.6918, 0.8118], ["O", 0.3378, 0.9303, 0.8278], ["In", 0.6381, 0.5017, 0.938], ["O", 0.4477, 0.0749, 0.7129], ["In", 0.7562, 0.9015, 0.817], ["Ti", 0.9456, 0.6468, 0.8516], ["O", 0.2549, 0.0995, 0.7953], ["O", 0.3296, 0.1774, 0.6333], ["In", 0.1656, 0.5328, 0.9399], ["O", 0.8629, 0.9504, 0.7374], ["In", 0.5809, 0.9853, 0.7224], ["Ti", 0.1788, 0.9985, 0.9374], ["O", 0.5581, 0.7791, 0.7315], ["Ti", 0.0058, 0.9953, 0.8834], ["O", 0.9597, 0.9484, 0.7977], ["O", 0.7347, 0.232, 0.8664], ["In", 0.5442, 0.3469, 0.7199], ["O", 0.7042, 0.054, 0.6837], ["O", 0.859, 0.0112, 0.9085], ["O", 0.581, 0.5425, 0.6962], ["O", 0.5522, 0.8645, 0.7971], ["O", 0.1565, 0.2874, 0.795], ["O", 0.0648, 0.3762, 0.9083], ["O", 0.9872, 0.0001, 0.6337], ["O", 0.3244, 0.1531, 0.9637], ["Ti", 0.7957, 0.2339, 0.7838], ["Ti", 0.2782, 0.6294, 0.7284], ["In", 0.4196, 0.1195, 0.666], ["O", 0.9987, 0.5138, 0.9646], ["O", 0.5012, 0.0259, 0.6361], ["O", 0.0686, 0.3395, 0.845], ["Ti", 0.6506, 0.3348, 0.8701], ["O", 0.4775, 0.2515, 0.8507], ["In", 0.8639, 0.5769, 0.7759], ["O", 0.8486, 0.1298, 0.8074], ["O", 0.8337, 0.1673, 0.9635], ["O", 0.4292, 0.3237, 0.7583], ["O", 0.5788, 0.0133, 0.9127], ["O", 0.8344, 0.6708, 0.6317], ["In", 0.9648, 0.2739, 0.7206], ["In", 0.8206, 0.8358, 0.9374], ["O", 0.5693, 0.3327, 0.9066], ["O", 0.9306, 0.4096, 0.6931], ["In", 0.1235, 0.9244, 0.8212], ["In", 0.3276, 0.2444, 0.8829], ["O", 0.1574, 0.8082, 0.6345], ["In", 0.7153, 0.0384, 0.8797], ["O", 0.7489, 0.5268, 0.8601], ["O", 0.1782, 0.9711, 0.6844], ["O", 0.8781, 0.6401, 0.6875], ["O", 0.6505, 0.3312, 0.9631], ["O", 0.1637, 0.3482, 0.9646], ["O", 0.6553, 0.8331, 0.9635], ["In", 0.0001, 0.1999, 0.9359], ["O", 0.9946, 0.8374, 0.8594], ["Ti", 0.4235, 0.8145, 0.8277], ["O", 0.8765, 0.0185, 0.8542], ["Ti", 0.0379, 0.1871, 0.8277], ["O", 0.5147, 0.5058, 0.6334], ["O", 0.9336, 0.4232, 0.7919], ["O", 0.6284, 0.3083, 0.6823], ["Ti", 0.8156, 0.0034, 0.6596], ["O", 0.0599, 0.6003, 0.868], ["O", 0.7718, 0.1651, 0.7461], ["In", 0.4465, 0.1463, 0.8112], ["O", 0.4865, 0.499, 0.9647], ["O", 0.342, 0.66, 0.634], ["O", 0.1482, 0.1176, 0.8518], ["O", 0.1689, 0.8592, 0.9633], ["O", 0.2845, 0.6271, 0.8259], ["In", 0.6836, 0.5093, 0.6591], ["O", 0.0067, 0.0093, 0.9632], ["In", 0.5782, 0.6309, 0.8657], ["Ti", 0.9548, 0.8915, 0.7583], ["O", 0.1418, 0.1471, 0.9095], ["O", 0.6406, 0.2405, 0.7946], ["O", 0.7764, 0.4587, 0.7383], ["O", 0.1506, 0.6962, 0.7005], ["O", 0.0877, 0.5071, 0.7431], ["In", 0.5505, 0.682, 0.7745], ["O", 0.3379, 0.5615, 0.7633], ["O", 0.3552, 0.2786, 0.6899], ["O", 0.319, 0.6661, 0.9084], ["O", 0.7503, 0.6955, 0.7636], ["O", 0.0108, 0.8756, 0.9138], ["In", 0.1997, 0.5111, 0.8742], ["O", 0.3462, 0.8168, 0.7422], ["O", 0.6821, 0.3476, 0.6306], ["O", 0.556, 0.8404, 0.8576], ["O", 0.4851, 0.9862, 0.9659], ["O", 0.3738, 0.4558, 0.8736], ["O", 0.6853, 0.862, 0.6338], ["In", 0.3498, 0.4436, 0.6639], ["In", 0.7886, 0.2786, 0.6601], ["In", 0.7169, 0.744, 0.7133], ["O", 0.1787, 0.3507, 0.6348], ["In", 0.1712, 0.6286, 0.6586], ["O", 0.2855, 0.5551, 0.6924], ["Ti", 0.947, 0.5677, 0.7138], ["In", 0.1562, 0.4884, 0.7902], ["O", 0.3243, 0.0604, 0.9104], ["In", 0.2297, 0.9031, 0.7238], ["In", 0.1391, 0.1336, 0.6984]]}, "structure_after_r2scan": {"lattice_angstrom": [[9.228, 5.328, 0.0], [-9.228, 5.328, 0.0], [0.0, 0.0, 45.875]], "sites_fractional": [["Si", 0.0008, 0.5043, 0.5974], ["Si", 0.1724, 0.8357, 0.5974], ["Si", 0.0016, 0.9999, 0.597], ["Si", 0.1682, 0.3387, 0.5978], ["Si", 0.3379, 0.6712, 0.5984], ["Si", 0.3348, 0.1692, 0.5979], ["Si", 0.5005, 0.4992, 0.5982], ["Si", 0.6703, 0.8378, 0.5976], ["Si", 0.5039, 0.0058, 0.5993], ["Si", 0.6728, 0.3352, 0.5951], ["Si", 0.8319, 0.6651, 0.5957], ["Si", 0.8391, 0.1665, 0.5962], ["C", 0.1701, 0.6688, 0.5838], ["C", 0.3372, 0.0037, 0.5844], ["C", 0.1681, 0.1697, 0.5846], ["C", 0.3365, 0.5025, 0.5842], ["C", 0.5034, 0.8384, 0.5849], ["C", 0.5024, 0.3342, 0.5839], ["C", 0.6654, 0.6676, 0.5842], ["C", 0.837, 0.0006, 0.5828], ["C", 0.6708, 0.1667, 0.5836], ["C", 0.8359, 0.5026, 0.5822], ["C", 0.0025, 0.8333, 0.584], ["C", 0.0021, 0.3367, 0.5839], ["Si", 0.1672, 0.6669, 0.5428], ["Si", 0.3344, 0.0006, 0.5429], ["Si", 0.1668, 0.1673, 0.5429], ["Si", 0.334, 0.5005, 0.5429], ["Si", 0.5004, 0.8345, 0.5432], ["Si", 0.5, 0.3334, 0.5426], ["Si", 0.6656, 0.6666, 0.5427], ["Si", 0.8338, 0.9999, 0.5422], ["Si", 0.667, 0.1659, 0.5425], ["Si", 0.8342, 0.5006, 0.5418], ["Si", 0.0004, 0.8331, 0.5426], ["Si", 0.0005, 0.3341, 0.5426], ["C", 0.1667, 0.5, 0.5289], ["C", 0.3333, 0.8333, 0.5289], ["C", 0.1667, 1.0, 0.5289], ["C", 0.3333, 0.3333, 0.5289], ["C", 0.5, 0.6667, 0.5289], ["C", 0.5, 0.1667, 0.5289], ["C", 0.6667, 0.5, 0.5289], ["C", 0.8333, 0.8333, 0.5289], ["C", 0.6667, 1.0, 0.5289], ["C", 0.8333, 0.3333, 0.5289], ["C", 0.0, 0.6667, 0.5289], ["C", 0.0, 0.1667, 0.5289], ["Si", 0.1667, 0.5, 0.4876], ["Si", 0.3333, 0.8333, 0.4876], ["Si", 0.1667, 1.0, 0.4876], ["Si", 0.3333, 0.3333, 0.4876], ["Si", 0.5, 0.6667, 0.4876], ["Si", 0.5, 0.1667, 0.4876], ["Si", 0.6667, 0.5, 0.4876], ["Si", 0.8333, 0.8333, 0.4876], ["Si", 0.6667, 1.0, 0.4876], ["Si", 0.8333, 0.3333, 0.4876], ["Si", 0.0, 0.6667, 0.4876], ["Si", 0.0, 0.1667, 0.4876], ["C", 0.1667, 0.6667, 0.4738], ["C", 0.3333, 0.0, 0.4738], ["C", 0.1667, 0.1667, 0.4738], ["C", 0.3333, 0.5, 0.4738], ["C", 0.5, 0.8333, 0.4738], ["C", 0.5, 0.3333, 0.4738], ["C", 0.6667, 0.6667, 0.4738], ["C", 0.8333, 0.0, 0.4738], ["C", 0.6667, 0.1667, 0.4738], ["C", 0.8333, 0.5, 0.4738], ["C", 0.0, 0.8333, 0.4738], ["C", 0.0, 0.3333, 0.4738], ["Si", 0.1667, 0.6667, 0.4327], ["Si", 0.3333, 0.0, 0.4327], ["Si", 0.1667, 0.1667, 0.4327], ["Si", 0.3333, 0.5, 0.4327], ["Si", 0.5, 0.8333, 0.4327], ["Si", 0.5, 0.3333, 0.4327], ["Si", 0.6667, 0.6667, 0.4327], ["Si", 0.8333, 0.0, 0.4327], ["Si", 0.6667, 0.1667, 0.4327], ["Si", 0.8333, 0.5, 0.4327], ["Si", 0.0, 0.8333, 0.4327], ["Si", 0.0, 0.3333, 0.4327], ["C", 1.0, 0.5, 0.4191], ["C", 0.1667, 0.8333, 0.4191], ["C", 0.0, 0.0, 0.4191], ["C", 0.1667, 0.3333, 0.4191], ["C", 0.3333, 0.6667, 0.4191], ["C", 0.3333, 0.1667, 0.4191], ["C", 0.5, 0.5, 0.4191], ["C", 0.6667, 0.8333, 0.4191], ["C", 0.5, 1.0, 0.4191], ["C", 0.6667, 0.3333, 0.4191], ["C", 0.8333, 0.6667, 0.4191], ["C", 0.8333, 0.1667, 0.4191], ["Si", 1.0, 0.5, 0.3778], ["Si", 0.1667, 0.8333, 0.3778], ["Si", 0.0, 0.0, 0.3778], ["Si", 0.1667, 0.3333, 0.3778], ["Si", 0.3333, 0.6667, 0.3778], ["Si", 0.3333, 0.1667, 0.3778], ["Si", 0.5, 0.5, 0.3778], ["Si", 0.6667, 0.8333, 0.3778], ["Si", 0.5, 1.0, 0.3778], ["Si", 0.6667, 0.3333, 0.3778], ["Si", 0.8333, 0.6667, 0.3778], ["Si", 0.8333, 0.1667, 0.3778], ["C", 0.1667, 0.6667, 0.3641], ["C", 0.3333, 0.0, 0.3641], ["C", 0.1667, 0.1667, 0.3641], ["C", 0.3333, 0.5, 0.3641], ["C", 0.5, 0.8333, 0.3641], ["C", 0.5, 0.3333, 0.3641], ["C", 0.6667, 0.6667, 0.3641], ["C", 0.8333, 0.0, 0.3641], ["C", 0.6667, 0.1667, 0.3641], ["C", 0.8333, 0.5, 0.3641], ["C", 0.0, 0.8333, 0.3641], ["C", 0.0, 0.3333, 0.3641], ["H", 0.1667, 0.6667, 0.3408], ["H", 0.3333, 0.0, 0.3408], ["H", 0.1667, 0.1667, 0.3408], ["H", 0.3333, 0.5, 0.3408], ["H", 0.5, 0.8333, 0.3408], ["H", 0.5, 0.3333, 0.3408], ["H", 0.6667, 0.6667, 0.3408], ["H", 0.8333, 0.0, 0.3408], ["H", 0.6667, 0.1667, 0.3408], ["H", 0.8333, 0.5, 0.3408], ["H", 0.0, 0.8333, 0.3408], ["H", 0.0, 0.3333, 0.3408], ["Si", 0.996, 0.4991, 0.9994], ["Si", 0.1657, 0.8334, 0.9998], ["Si", 0.9989, 0.9994, 0.0001], ["Si", 0.1634, 0.3332, 0.0002], ["Si", 0.3305, 0.6652, 0.0022], ["Si", 0.3293, 0.1642, 0.0006], ["Si", 0.4947, 0.4969, 0.9993], ["Si", 0.6625, 0.8299, 0.9997], ["Si", 0.4953, 0.9945, 0.0011], ["Si", 0.6612, 0.3279, 0.0002], ["Si", 0.8281, 0.6617, 0.0001], ["Si", 0.831, 0.1654, 0.9983], ["C", 0.1634, 0.6664, 0.0138], ["C", 0.331, 0.9986, 0.0142], ["C", 0.1636, 0.1657, 0.0136], ["C", 0.3305, 0.4978, 0.014], ["C", 0.4988, 0.831, 0.0144], ["C", 0.4963, 0.331, 0.0135], ["C", 0.6632, 0.6643, 0.0134], ["C", 0.831, 0.9978, 0.0126], ["C", 0.6638, 0.1631, 0.0131], ["C", 0.8284, 0.4963, 0.0133], ["C", 0.9967, 0.8307, 0.0128], ["C", 0.9962, 0.3319, 0.0135], ["Si", 0.1658, 0.6667, 0.0549], ["Si", 0.3329, 0.9997, 0.0551], ["Si", 0.166, 0.1666, 0.0549], ["Si", 0.3328, 0.4992, 0.055], ["Si", 0.5003, 0.833, 0.0553], ["Si", 0.4993, 0.3329, 0.0547], ["Si", 0.6659, 0.6663, 0.0547], ["Si", 0.833, 0.9996, 0.0544], ["Si", 0.6665, 0.1663, 0.0546], ["Si", 0.8323, 0.4991, 0.0547], ["Si", 0.9993, 0.8327, 0.0546], ["Si", 0.9991, 0.333, 0.0545], ["C", 0.1667, 0.5, 0.0685], ["C", 0.3333, 0.8333, 0.0685], ["C", 0.1667, 1.0, 0.0685], ["C", 0.3333, 0.3333, 0.0685], ["C", 0.5, 0.6667, 0.0685], ["C", 0.5, 0.1667, 0.0685], ["C", 0.6667, 0.5, 0.0685], ["C", 0.8333, 0.8333, 0.0685], ["C", 0.6667, 1.0, 0.0685], ["C", 0.8333, 0.3333, 0.0685], ["C", 0.0, 0.6667, 0.0685], ["C", 0.0, 0.1667, 0.0685], ["Si", 0.1667, 0.5, 0.1098], ["Si", 0.3333, 0.8333, 0.1098], ["Si", 0.1667, 1.0, 0.1098], ["Si", 0.3333, 0.3333, 0.1098], ["Si", 0.5, 0.6667, 0.1098], ["Si", 0.5, 0.1667, 0.1098], ["Si", 0.6667, 0.5, 0.1098], ["Si", 0.8333, 0.8333, 0.1098], ["Si", 0.6667, 1.0, 0.1098], ["Si", 0.8333, 0.3333, 0.1098], ["Si", 0.0, 0.6667, 0.1098], ["Si", 0.0, 0.1667, 0.1098], ["C", 0.1667, 0.6667, 0.1235], ["C", 0.3333, 0.0, 0.1235], ["C", 0.1667, 0.1667, 0.1235], ["C", 0.3333, 0.5, 0.1235], ["C", 0.5, 0.8333, 0.1235], ["C", 0.5, 0.3333, 0.1235], ["C", 0.6667, 0.6667, 0.1235], ["C", 0.8333, 0.0, 0.1235], ["C", 0.6667, 0.1667, 0.1235], ["C", 0.8333, 0.5, 0.1235], ["C", 0.0, 0.8333, 0.1235], ["C", 0.0, 0.3333, 0.1235], ["Si", 0.1667, 0.6667, 0.1647], ["Si", 0.3333, 0.0, 0.1647], ["Si", 0.1667, 0.1667, 0.1647], ["Si", 0.3333, 0.5, 0.1647], ["Si", 0.5, 0.8333, 0.1647], ["Si", 0.5, 0.3333, 0.1647], ["Si", 0.6667, 0.6667, 0.1647], ["Si", 0.8333, 0.0, 0.1647], ["Si", 0.6667, 0.1667, 0.1647], ["Si", 0.8333, 0.5, 0.1647], ["Si", 0.0, 0.8333, 0.1647], ["Si", 0.0, 0.3333, 0.1647], ["C", 1.0, 0.5, 0.1783], ["C", 0.1667, 0.8333, 0.1783], ["C", 0.0, 0.0, 0.1783], ["C", 0.1667, 0.3333, 0.1783], ["C", 0.3333, 0.6667, 0.1783], ["C", 0.3333, 0.1667, 0.1783], ["C", 0.5, 0.5, 0.1783], ["C", 0.6667, 0.8333, 0.1783], ["C", 0.5, 1.0, 0.1783], ["C", 0.6667, 0.3333, 0.1783], ["C", 0.8333, 0.6667, 0.1783], ["C", 0.8333, 0.1667, 0.1783], ["Si", 1.0, 0.5, 0.2195], ["Si", 0.1667, 0.8333, 0.2195], ["Si", 0.0, 0.0, 0.2195], ["Si", 0.1667, 0.3333, 0.2195], ["Si", 0.3333, 0.6667, 0.2195], ["Si", 0.3333, 0.1667, 0.2195], ["Si", 0.5, 0.5, 0.2195], ["Si", 0.6667, 0.8333, 0.2195], ["Si", 0.5, 1.0, 0.2195], ["Si", 0.6667, 0.3333, 0.2195], ["Si", 0.8333, 0.6667, 0.2195], ["Si", 0.8333, 0.1667, 0.2195], ["C", 0.1667, 0.6667, 0.2333], ["C", 0.3333, 0.0, 0.2333], ["C", 0.1667, 0.1667, 0.2333], ["C", 0.3333, 0.5, 0.2333], ["C", 0.5, 0.8333, 0.2333], ["C", 0.5, 0.3333, 0.2333], ["C", 0.6667, 0.6667, 0.2333], ["C", 0.8333, 0.0, 0.2333], ["C", 0.6667, 0.1667, 0.2333], ["C", 0.8333, 0.5, 0.2333], ["C", 0.0, 0.8333, 0.2333], ["C", 0.0, 0.3333, 0.2333], ["H", 0.1667, 0.6667, 0.2566], ["H", 0.3333, 0.0, 0.2566], ["H", 0.1667, 0.1667, 0.2566], ["H", 0.3333, 0.5, 0.2566], ["H", 0.5, 0.8333, 0.2566], ["H", 0.5, 0.3333, 0.2566], ["H", 0.6667, 0.6667, 0.2566], ["H", 0.8333, 0.0, 0.2566], ["H", 0.6667, 0.1667, 0.2566], ["H", 0.8333, 0.5, 0.2566], ["H", 0.0, 0.8333, 0.2566], ["H", 0.0, 0.3333, 0.2566], ["O", 0.8463, 0.1531, 0.6322], ["Ti", 0.2414, 0.1698, 0.7679], ["O", 0.119, 0.1944, 0.7425], ["O", 0.9945, 0.5103, 0.6329], ["O", 0.6817, 0.649, 0.9074], ["O", 0.0176, 0.6896, 0.7455], ["O", 0.0155, 0.1475, 0.6824], ["In", 0.4781, 0.803, 0.9364], ["O", 0.8476, 0.8441, 0.6784], ["In", 0.9967, 0.7949, 0.6561], ["O", 0.174, 0.9759, 0.7498], ["O", 0.8184, 0.655, 0.9638], ["In", 0.5489, 0.1376, 0.9354], ["O", 0.6399, 0.6382, 0.821], ["O", 0.3302, 0.6683, 0.9667], ["O", 0.9973, 0.6578, 0.8106], ["O", 0.3518, 0.8897, 0.8284], ["In", 0.6433, 0.4853, 0.9392], ["O", 0.4372, 0.0008, 0.7081], ["In", 0.7707, 0.8601, 0.8162], ["Ti", 0.9563, 0.6173, 0.8503], ["O", 0.2797, 0.0739, 0.8004], ["O", 0.3305, 0.1746, 0.6341], ["In", 0.1603, 0.5172, 0.9407], ["O", 0.9112, 0.9017, 0.733], ["In", 0.5809, 0.9323, 0.7206], ["Ti", 0.1907, 0.0002, 0.9399], ["O", 0.604, 0.7588, 0.7333], ["Ti", 0.0105, 0.9664, 0.8853], ["O", 0.9767, 0.9129, 0.7978], ["O", 0.7317, 0.1893, 0.8614], ["In", 0.5341, 0.3092, 0.7195], ["O", 0.7271, 0.0323, 0.6858], ["O", 0.8617, 0.9897, 0.9085], ["O", 0.5794, 0.5041, 0.6981], ["O", 0.5635, 0.8259, 0.7966], ["O", 0.171, 0.2494, 0.7988], ["O", 0.0569, 0.3573, 0.909], ["O", 0.9911, 0.9871, 0.633], ["O", 0.3166, 0.1495, 0.9648], ["Ti", 0.804, 0.1896, 0.7832], ["Ti", 0.2634, 0.5559, 0.7251], ["In", 0.3714, 0.0526, 0.6653], ["O", 0.9953, 0.5077, 0.9643], ["O", 0.5142, 0.0302, 0.6355], ["O", 0.0723, 0.3017, 0.8477], ["Ti", 0.6656, 0.3065, 0.8701], ["O", 0.487, 0.2251, 0.8528], ["In", 0.8678, 0.5238, 0.7758], ["O", 0.8585, 0.0879, 0.8069], ["O", 0.8277, 0.1612, 0.9628], ["O", 0.4265, 0.2797, 0.7582], ["O", 0.5788, 0.9874, 0.9108], ["O", 0.8212, 0.6547, 0.6315], ["In", 0.9493, 0.2211, 0.7172], ["In", 0.8227, 0.8197, 0.9385], ["O", 0.6089, 0.3216, 0.9071], ["O", 0.9011, 0.3529, 0.6892], ["In", 0.1386, 0.8945, 0.8233], ["In", 0.333, 0.2188, 0.8837], ["O", 0.1819, 0.8462, 0.6332], ["In", 0.7172, 0.0033, 0.8787], ["O", 0.7593, 0.4938, 0.8572], ["O", 0.1569, 0.9109, 0.6878], ["O", 0.8699, 0.6052, 0.6884], ["O", 0.6502, 0.3194, 0.9639], ["O", 0.1617, 0.3374, 0.9645], ["O", 0.6569, 0.8251, 0.963], ["In", 0.9968, 0.182, 0.9367], ["O", 0.0061, 0.8049, 0.8601], ["Ti", 0.4345, 0.7716, 0.8271], ["O", 0.8791, 0.9767, 0.8543], ["Ti", 0.044, 0.1515, 0.8299], ["O", 0.4996, 0.4856, 0.6347], ["O", 0.9471, 0.3798, 0.7903], ["O", 0.5912, 0.2624, 0.6804], ["Ti", 0.836, 0.9847, 0.6572], ["O", 0.0729, 0.5695, 0.8651], ["O", 0.7711, 0.113, 0.7463], ["In", 0.4698, 0.1084, 0.8157], ["O", 0.4904, 0.4942, 0.9639], ["O", 0.3435, 0.6769, 0.6337], ["O", 0.1543, 0.0831, 0.8536], ["O", 0.1719, 0.8544, 0.9638], ["O", 0.2957, 0.5865, 0.8234], ["In", 0.6719, 0.481, 0.6585], ["O", 0.0069, 0.0017, 0.9631], ["In", 0.5891, 0.6007, 0.8658], ["Ti", 0.9706, 0.8319, 0.7603], ["O", 0.1417, 0.1301, 0.9093], ["O", 0.6514, 0.204, 0.7935], ["O", 0.776, 0.4121, 0.7376], ["O", 0.1413, 0.6282, 0.6983], ["O", 0.0776, 0.4386, 0.7393], ["In", 0.5563, 0.6429, 0.7729], ["O", 0.3429, 0.5103, 0.7606], ["O", 0.3277, 0.2081, 0.6938], ["O", 0.32, 0.6414, 0.9085], ["O", 0.7655, 0.6576, 0.7652], ["O", 0.0183, 0.8589, 0.9152], ["In", 0.2054, 0.4791, 0.8759], ["O", 0.3517, 0.7469, 0.7375], ["O", 0.6919, 0.3401, 0.6303], ["O", 0.5626, 0.8, 0.8577], ["O", 0.4854, 0.9761, 0.9655], ["O", 0.3827, 0.4294, 0.8744], ["O", 0.6897, 0.8578, 0.6331], ["In", 0.3157, 0.3393, 0.6614], ["In", 0.7188, 0.1978, 0.6591], ["In", 0.741, 0.7033, 0.7121], ["O", 0.1693, 0.3532, 0.6338], ["In", 0.1664, 0.5384, 0.6571], ["O", 0.2788, 0.4816, 0.6903], ["Ti", 0.9385, 0.511, 0.7105], ["In", 0.1679, 0.441, 0.7891], ["O", 0.3419, 0.0618, 0.9127], ["In", 0.2299, 0.8364, 0.7229], ["In", 0.1119, 0.0597, 0.7071]]}, "definitions": "The barrier for holes is the channel's valence edge less the insulator's, and that for electrons is the insulator's conduction edge less the channel's. By our own rule, the glass's valence edge passes over one filled level for every 20 anions, which in oxides usually puts it 0.2 to 0.7 eV under the highest, and with nitrogen can put it further. Its conduction edge passes over up to as many empty levels that are spread over fewer than ten atoms.", "run_times": ["r²SCAN and HSE06 on the channel's crystal (8 atoms): 8 s on 16 vCPUs (Intel Xeon).", "melt, quench and vibrations of the glass with PET-MAD, 6 runs (114 atoms): 1,608 to 2,922 s each on 4 vCPUs (AMD EPYC, Intel Xeon).", "r²SCAN relaxation of the glass in the DFT code, 6 runs (114 atoms): 262 to 987 s each on 16 vCPUs (AMD EPYC, Intel Xeon).", "levels of the glass in the DFT code, once with HSE06 and twice with dielectric-dependent PBE0, 6 runs (114 atoms): 445 to 1,328 s each on 16 vCPUs (AMD EPYC, Intel Xeon).", "melt and quench of the insulator on the channel with PET-MAD, 10 runs (286 atoms): 1,519 to 1,803 s each on 16 vCPUs (AMD EPYC).", "r²SCAN relaxation of the stack in the DFT code, 10 runs (382 atoms): 221 to 742 s each on 16 vCPUs (AMD EPYC, Intel Xeon)."]}